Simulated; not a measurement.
{"formula": "TaN", "space_group": "Fm-3m", "property": "electron–phonon coupling and superconductivity", "method": {"name": "An attempt at harmonic phonons and their coupling to the electrons by linear response in r²SCAN, without spin–orbit coupling", "program": "dft", "known_error": "In our tests, several metals that have been made had an imaginary phonon in PBEsol, and of the 48 that didn't, three had one in r²SCAN."}, "values": {"electron_phonon_coupling_lambda": null, "superconducting_temperature_K": null}, "structure": {"cell": {"a": 4.396}, "sites": [["Ta", "4a", 0, 0, 0], ["N", "4b", 0.5, 0.5, 0.5]], "relaxed_in": "r²SCAN", "starting_structure": "a calculated one from the Materials Project"}, "ground_state": {"method": "r²SCAN", "program": "dft", "energy_above_hull_meV_per_atom": 397, "magnetic_order": "none"}, "notes_on_the_results": {"notes": ["No value is given. In r²SCAN it has an imaginary harmonic phonon, of 8.1i meV at q = (0.6, 0.2, 0.2) in the reciprocal axes of the cell that is given. The crystal may distort, or be held by its atoms' own motion, or the functional may be wrong. In that phonon, Ta has 59% of the atoms' mean square displacement and N 41%. Of the mean square motion between Ta and its nearest neighbours (N), 12% is along the bonds and the rest across them. The run stops at the first plainly imaginary phonon, so any that it hadn't reached may be more so. Spin–orbit coupling is left out, which may matter with Ta.", "The remaining notes are on the crystal's structure and ground state.", "The crystal lies 397 meV per atom above another structure of this formula, a measured one (COD 2106407) in space group P-62m."]}, "run_times": {"this_property": ["r²SCAN single point (2 atoms, 432 k-points): 1 s on 4 vCPUs (AMD EPYC).", "r²SCAN relaxation, 2 runs (2 atoms): 3 s (16×16×16 k-mesh, 4 steps) and 10 s (21×21×21 k-mesh, 3 steps) on 4 vCPUs.", "r²SCAN DFPT electron–phonon coupling with its ground state, Boltzmann resistivity and Eliashberg equations, stopped early after an imaginary phonon (2 atoms, 15×15×15 k-mesh, 5×5×5 q-mesh): 6.1 min on 16 vCPUs (AMD EPYC).", "Together these used 98 vCPU-minutes."]}}